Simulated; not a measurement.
{"property": "adsorption energy", "adsorbate": "AlCl3", "adsorbate_name": "aluminium trichloride", "adsorbate_formula": "AlCl3", "surface": "bare anatase TiO₂(001)", "series": ["Adsorption of the methylaluminium chlorides on bare anatase TiO₂(001), changing the number of Cl", "Adsorption of compounds of Al on bare anatase TiO₂(001), changing the ligands", "Adsorption of AlCl3 on bare TiO₂ and SrTiO₃, changing the form and face", "Adsorption of AlCl3 on anatase TiO₂(001), changing how the surface is ended"], "definition": "The energy of the slab with one adsorbate, less those of the relaxed clean slab and the free adsorbate, so that a negative one means binding. It has no zero-point, thermal or spin–orbit term.", "method": "Plane-wave PAW DFT, with a dipole correction and Gaussian smearing of 0.01 eV, extrapolated to none. r²SCAN+rVV10 relaxed the slabs at a cutoff of 570 eV with a shifted 2×2 mesh. rev-vdW-DF2, RPBE-D3, HSE06-D3 and ωB97M-V are self-consistent single points on those structures, at 510 eV (570 for ωB97M-V). D3 is the dftd3 library's, with zero damping for RPBE and Becke–Johnson damping for HSE06. The free adsorbate is in a box, at Γ. The DFT code's cutoffs are the middle of a smooth edge, and its single points have its search for lower electronic states. The slab's runs have no spin, and that with the adsorbate was tested for a magnetic state.", "slab": "The slab was cut from the bulk crystal, with 4 trilayers, of which the lowest 2 are held. Its back is bare and relaxed. Its cell has 72 O and 36 Ti, and one adsorbate on one side, which is 0.78 per nm².", "search": "The learned potential PET-MAD with D3 and another learned potential proposed poses from 208 starts and 48 further moves. DFT took a few steps in 8 trials, and went on to relax 3. The search was for the whole molecule, and didn't look for its reactions, whose products may lie much lower. Starts were put in contact, so a barrier may lie between the gas and a structure here.", "known_errors": "Against 25 measured energies of small molecules on bare MgO, TiO₂ and ZnO, r²SCAN+rVV10 passed our check. It missed them by 0.12 eV on average (20% of their mean), always binding too strongly, and changes between like cases by 0.08 eV (23%). The other methods' errors in the energies were 9% in rev-vdW-DF2, 17% in RPBE-D3, 24% in HSE06-D3 and 19% in ωB97M-V. None of those adsorbates had Al or Cl, so this case counts as unchecked. In 76 adsorptions of molecules on silicon and, less often, its oxide and nitride, mostly weak ones, the mean differences from our values corrected to CCSD(T) were 8% (0.05 eV) for r²SCAN+rVV10, 10% for rev-vdW-DF2, 12% for ωB97M-V, 15% for RPBE-D3 and 17% for HSE06-D3. In 70 random cases, two searches that were at least as thorough as this one differed by over 0.05 eV in five (by up to 1.2 eV, or about 50%), and in a sixth only one of them found a minimum with the molecule whole. So a lower structure is missed in a few per cent or more. In 25 cases, 1.3 to 2 times the area moved the energy by 0.02 eV on average (1%), and 0.19 at most. In 27 cases on nine crystalline faces, a slab half as thick again moved it by 0.01 eV on average (1%) and 0.08 at most, but on rutile TiO₂(110) the thickness moved it by up to 0.3 eV (12%).", "notes": ["This slab is the plain cut, which leaves out any reconstruction of the real clean face. An adsorbate can open its strained Ti–O–Ti bridges.", "The energies count from a single molecule, but its vapour can be largely dimers or larger clusters, from which it would bind less strongly.", "The energies here count from a higher, metastable form."], "doubts": ["Some of these results are doubtful; see the notes after them."], "adsorption_energy_eV": {"r²SCAN+rVV10": -4.49, "rev-vdW-DF2": -3.96, "RPBE-D3": -3.7, "HSE06-D3": -4.83, "ωB97M-V": -4.44}, "agreement": "The 5 functionals agree on the sign. They span 1.13 eV, or 25% of r²SCAN+rVV10's value.", "the_same_from_half_of_Al2Cl6_eV": {"r²SCAN+rVV10": -3.77, "rev-vdW-DF2": -3.33, "RPBE-D3": -3.13, "HSE06-D3": -4.11, "ωB97M-V": -3.75}, "in_r²SCAN+rVV10": {"geometry": {"about": "A bond here is a distance within 0.4 Å of the sum of two covalent radii, or 0.3 Å with H.", "binding": "2 of its Cl are each bonded to 1 Ti of the surface; its Al is bonded to 2 O of the surface. Within the slab 2 Ti–O bonds opened.", "bonds_to_the_surface": {"adsorbate Cl (which had bonds to 1 Al) to surface Ti (which had bonds to 5 O)": {"ang": [2.34, 2.34], "bond_index_ICOBI": [0.68, 0.68]}, "adsorbate Al (which had bonds to 3 Cl) to surface O (which had bonds to 2 Ti)": {"ang": [1.78, 1.78], "bond_index_ICOBI": [0.57, 0.57]}}, "height_of_its_lowest_Al_over_the_outermost_O_ang": 1.4, "its_most_changed_bonds_free_and_adsorbed_ang": {"Al–Cl": [[2.066, 2.503], [2.066, 2.502], [2.066, 2.099]]}, "angles_free_and_adsorbed_deg": {"at its bonded Al": [[120.0, 120.0, 120.0], [81.8, 98.5, 98.5]]}, "largest_move_in_the_slab_but_for_H_ang": {"O": 1.31}, "shortest_distance_to_its_periodic_images_ang": 8.05}, "parts_of_the_energy_eV": {"straining_the_slab": 2.82, "straining_the_adsorbate": 3.86, "joining_the_two_in_those_shapes": -11.17}, "rVV10's_term_within_the_whole_eV": -0.32, "bader_charges_e": {"net_on_the_adsorbate's_atoms": 0.38, "at_its_closest_bonds_before_and_after": {"adsorbate Cl (which had bonds to 1 Al)": [-0.81, -0.66], "surface Ti (which had bonds to 5 O)": [2.29, 2.26], "adsorbate Al (which had bonds to 3 Cl)": [2.44, 2.53], "surface O (which had bonds to 2 Ti)": [-1.1, -1.27]}}, "dipole_of_the_free_adsorbate_debye": 0.0, "shift_of_the_vacuum_level_on_adsorption_eV": 1.3, "vibrations": {"about": "Harmonic and unscaled. The slab is fixed but for atoms bonded to the adsorbate (unless 6.5 or more times as heavy as their partner), so some modes are partly the slab's. The zero-point change is with all of it fixed. The adsorbed list has only modes with over 12% of their kinetic energy on the adsorbate, so it may lack the Al–O stretching against the surface, in which mostly the slab's lighter atom moves. Modes against the surface are rough, and those under 100 cm⁻¹ aren't listed.", "free_per_cm": [626, 624, 385, 200, 146, 145], "adsorbed_per_cm": [563, 498, 430, 404, 357, 284, 265, 227, 225, 214, 182, 180, 150, 139], "change_of_zero_point_energy_on_adsorption_eV": 0.04}, "other_relaxed_structures": [{"binding": "3 of its Cl are each bonded to 1 Ti of the surface; its Al is bonded to 3 O of the surface. Within the slab 1 Ti–O bond opened.", "closest_bonds": ["adsorbate Cl (which had bonds to 1 Al) to surface Ti (which had bonds to 5 O), 2.37 Å", "adsorbate Cl (which had bonds to 1 Al) to surface Ti (which had bonds to 5 O), 2.38 Å"], "energy_from_the_same_zero_eV": -4.11}], "structure": {"about": "In Å, from the slab's nearest atom, with z along the outward normal.", "cell_ang": [[11.325, 0.0, 0.0], [0.0, 11.325, 0.0], [0.0, 0.0, 29.0]], "adsorbate": ["Al -1.36 -0.69 0.92", "Cl -3.00 -2.58 1.08", "Cl -1.37 -0.11 2.93", "Cl 0.27 -2.58 1.08"], "nearest_atoms_of_the_slab": ["O 0.00 0.00 0.00", "O -2.73 0.00 0.00", "Ti -3.24 -3.39 -1.10", "Ti 0.51 -3.38 -1.10", "O -3.24 -5.06 -0.65", "O 0.50 -5.06 -0.65", "O -1.37 -2.97 -1.51", "O 2.34 -2.96 -1.51", "O -5.07 -2.96 -1.51", "Ti -3.21 1.19 -1.16", "Ti 0.48 1.19 -1.16", "O -1.37 1.40 -1.75"]}}, "orbital_levels_from_the_vacuum_eV": {"about": "A thin slab's edges differ from a thick crystal's, and may be those of either face. An empty level within 1.2 eV of the vacuum is left out.", "r²SCAN+rVV10": {"clean_slab_over_the_whole_zone": {"highest_filled": -6.82, "lowest_empty": -4.43}, "free_adsorbate": {"highest_filled": -8.32, "lowest_empty": -1.8}, "clean_slab_on_the_mesh": {"highest_filled": -6.86, "lowest_empty": -4.22}, "with_the_adsorbate_on_the_mesh": {"highest_filled": -7.95, "lowest_empty": -5.53, "shares_of_those_on_the_adsorbate": [0.92, 0.0]}}, "HSE06": {"clean_slab_over_the_whole_zone": {"highest_filled": -7.5, "lowest_empty": -3.97}, "free_adsorbate": {"highest_filled": -9.01, "lowest_empty": -1.85}, "clean_slab_on_the_mesh": {"highest_filled": -7.55, "lowest_empty": -3.75}, "with_the_adsorbate_on_the_mesh": {"highest_filled": -8.59, "lowest_empty": -5.13, "shares_of_those_on_the_adsorbate": [0.93, 0.0]}}}, "notes_on_the_results": {"doubts": ["It counts as whole, but has 2 Al–Cl bonds stretched by over 18%, and so has gone part of the way to a reaction."]}, "runs_below": "They are those on the slab with its adsorbate, and any that ran out of memory. The references' had like inputs, and are left out with their warnings. The first steps were stopped after six on purpose, which the DFT code can call a failure.", "run_times": ["relaxations with a learned potential, and not DFT (112 atoms): 19 s on one shared H100.", "search for poses with the learned potential PET-MAD-S 1.6.0 and D3 (112 atoms): 1,403 s on 16 vCPUs (AMD EPYC).", "r²SCAN+rVV10 first steps from several poses in the DFT code, 2 runs (112 atoms): 924 to 1,045 s each on 8 vCPUs (AMD EPYC).", "r²SCAN+rVV10 relaxation, 2 runs (112 atoms): 237 to 331 s each on 8 vCPUs (AMD EPYC, Intel Xeon).", "r²SCAN+rVV10 forces at displaced structures, for vibrations, in the DFT code (112 atoms): 4,371 s on 8 vCPUs (AMD EPYC).", "r²SCAN+rVV10 single point, 2 runs (112 atoms): 369 to 556 s each on 16 vCPUs (AMD EPYC, Intel Xeon).", "rev-vdW-DF2 and RPBE single points (112 atoms): 157 s on 8 vCPUs (AMD EPYC).", "HSE06 single point (112 atoms): 24 s on one H200.", "ωB97M-V single point (112 atoms): 71 s on one H200."]}